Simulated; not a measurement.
{"formula": "GeSi", "crystal": "ordered SiGe", "space_group": "F-43m", "property": "how much a point defect lowers the lattice thermal conductivity", "of": {"defect": "Co on Si's site", "site": "4c (0.25, 0.25, 0.25)", "charge": 0, "unpaired_electrons": 1, "guest's_distance_from_that_site_in_r²SCAN_Å": 0.02, "masses_amu": {"Co": 58.9, "Si": 28.1}, "1e20_per_cm3_as_percent_of_the_atoms": 0.21}, "series": ["Defects on Si's site in ordered SiGe, at a charge of 0, as scatterers of heat", "Co on Si's site in ordered SiGe, at each charge, as a scatterer of heat", "Co on Si's site in different crystals, at a charge of 0, as a scatterer of heat"], "method": {"programs": "VASP 6.6.1 for the forces, phono3py 4.13 for three-phonon scattering and the Boltzmann equation, FourPhonon 1.3 for four-phonon scattering, and our own scripts for the sum over the three lowest branches, isotope scattering (by Tamura's formula), relaxations, force constants and T-matrix", "steps": ["The defect's spin and starting structure were taken from a separate search of ours in VASP, among several structures. By that search's energies in r²SCAN, set against HSE06's band edges, this is its stable charge for Fermi levels from 0.01 to 0.52 eV above the valence-band top, in a gap of 1.09 eV.", "It was relaxed in r²SCAN in supercells of 64 and 216 sites, and from r²SCAN's structure in HSE06 and in PBEsol in 64, each at that method's own lattice constants, with its spin held. Since one k-point can distort a defect in the small supercell, r²SCAN relaxed it there with 4 symmetric ones, and the force that one alone then leaves was taken out of the other two methods' relaxations. Its distances and stretching constants are given for the large supercell in r²SCAN, and for the small one in the other two. ", "In each of those, force constants were calculated for the guest and its first neighbours, and for any far-moved or spin-bearing atoms and their neighbours, by moves of ±0.02 Å, with symmetry used for equivalent atoms. In r²SCAN's small supercell that was done for the nearest 17 atoms, out to about the second neighbours, and every method takes the outer ones' part from there. HSE06 and PBEsol take the change from the small supercell to the large one from r²SCAN. Further out, to about 11 Å, the change in the force constants comes from the defect's strain and the pure crystal's third-order constants.", "Each phonon's rate of scattering is the T-matrix's, which holds to all orders for one defect in an endless crystal (after Mingo and others, 2010). It's averaged over the defect's orientations, multiplied by the concentration, and added to the phonon's other rates. A rate that is given for a frequency is a weighted mean over the phonons within about 12% of it, each scaled to it as the fourth power (or within about 20% and as the square, for the pure crystal's). So near a sharp resonance it can be far from the rate at that very frequency. Mass and bonds interfere, so their separate parts don't add up to the whole. A resonance here is a frequency at which one scattering channel's phase shift rises through an odd multiple of π/2, where that channel scatters as strongly as it can. It may be sharp or very broad, and is counted only if the shift goes on by at least 0.1π before it falls back. The shifts are found with the crystal's spectrum smoothed over about 0.2% of its highest frequency, so a resonance that needs a sharper feature of that spectrum, such as a flat band's edge, isn't counted. In 200 tests on coarser grids of frequencies and wavevectors, 96% gave the same result within 3%. In the others the lowest resonance moved by up to 60%, or was found on only one grid.", "The pure crystal was relaxed in each method, at 0 K and with no thermal expansion. HSE06's was relaxed in r²SCAN with the hybrid's change in the forces and stress added, as found in a supercell of 64 atoms.", "Its harmonic force constants come from moving each atom by ±0.02 Å, in r²SCAN in a supercell of 216 atoms. HSE06's and PBEsol's are those, plus the method's own difference from r²SCAN in 64 atoms. Each supercell has one k-point, away from Γ, and a cutoff of 420 eV. The host's Ge has its d shell in the PAW core. The dipoles' long-range part has VASP's Born charges in PBEsol, and the electronic permittivity in r²SCAN from our DFT code.", "Its third- and fourth-order constants were fitted to the forces in small, randomly shaken supercells, in r²SCAN and in PBEsol. HSE06 has no fit of its own. It takes r²SCAN's, with the third order multiplied by 1.01, the ratio of the two methods' cubic forces in one shaken supercell.", "The conductivity is the lattice's alone, with three-phonon, four-phonon and natural isotope scattering, and is a mean over directions unless one is named. Relaxation times were summed over a mesh of 29,791 wavevectors, except in the three lowest branches, which our own script summed over 6,000 distinct ones that crowd towards Γ. There the three- and four-phonon rates are interpolated, with the three-phonon ones near Γ calculated on meshes two and four times as fine. For longer waves than were calculated, both are taken to fall as the square of the frequency. What the full solution of the Boltzmann equation adds to the relaxation times' result was taken from a mesh of 9,261 wavevectors, and the tunnelling between branches was added."], "known_error": "This method missed our pass mark against measurements at 300 K. For 11 impurities that give few free carriers, r²SCAN's added thermal resistivity is typically off by a factor of 1.6, either way, where the mark was 1.5. The worst three are off by 2.5 to 3, and the conductivity itself typically by 22%. Of 21 pairs of their samples that differ clearly, 15 are in the right order. A twelfth impurity gave no result. The change in the force constants is cut off beyond the nearest atoms, in every method alike. Against r²SCAN's own forces for a frozen sound wave, on ten dopants, that put the bonds' part of the scattering off by about 10% in the middle of the acoustic band, and by a typical factor of 1.5 (2.7 at worst) at the lowest frequencies tested, either way. Against published calculations of 12 defects, r²SCAN's added resistivity is within 40% for nine. For three shallow dopants it's about two to four times smaller than theirs, which we haven't explained."}, "results": {"r²SCAN": {"mean_conductivity_at_300_K_W_per_m_K": {"pure": 128, "1e17 per cm³": 125, "1e18 per cm³": 112, "1e19 per cm³": 76.5, "1e20 per cm³": 32.9, "1e21 per cm³": 11.2}, "defects_per_cm3_that_lower_it_by": {"a tenth": 7.5e+17, "half": 1.9e+19}, "with_1e20_defects_per_cm3": {"fall_at_300_K_percent": 74, "added_thermal_resistivity_at_300_K_m_K_per_kW": 23, "conductivity_at_300_K_with_part_of_the_scattering_W_per_m_K": {"the change of mass alone": 105, "the change of the bonds alone": 34.9}, "other_conductivities_W_per_m_K": {"at 200 K": {"pure": 194, "with_defects": 44.3}, "at 400 K": {"pure": 95.0, "with_defects": 27.5}, "at 600 K": {"pure": 61.1, "with_defects": 21.5}, "with boundaries that limit free paths to 20 nm, at 300 K": {"pure": 10.5, "with_defects": 7.0}, "with boundaries that limit free paths to 100 nm, at 300 K": {"pure": 29.5, "with_defects": 12.8}, "with boundaries that limit free paths to 1000 nm, at 300 K": {"pure": 73.1, "with_defects": 19.2}}, "below_which_half_of_the_heat_is_carried_by_relaxation_times_at_300_K": {"frequency_THz": {"pure": 2.1}, "free_path_nm": {"pure": 780}}, "mean_scattering_rates_of_phonons_at_300_K_per_ns": {"0.5 THz": {"by_the_defects": 0.19, "by_their_mass_alone": 0.0018, "by_their_bonds_alone": 0.19, "in_the_pure_crystal": 0.74}, "1 THz": {"by_the_defects": 4.7, "by_their_mass_alone": 0.031, "by_their_bonds_alone": 4.7, "in_the_pure_crystal": 1.9}, "1.5 THz": {"by_the_defects": 80, "by_their_mass_alone": 0.19, "by_their_bonds_alone": 78, "in_the_pure_crystal": 2.6}, "2 THz": {"by_the_defects": 220, "by_their_mass_alone": 0.95, "by_their_bonds_alone": 220, "in_the_pure_crystal": 4.0}, "3 THz": {"by_the_defects": 100, "by_their_mass_alone": 11, "by_their_bonds_alone": 81, "in_the_pure_crystal": 22}, "4 THz": {"by_the_defects": 82, "by_their_mass_alone": 6.4, "by_their_bonds_alone": 76, "in_the_pure_crystal": 33}}}, "lowest_resonance": {"frequency_THz": 1.9}, "the_guest's_neighbours": [{"to": "1 Ge", "distance_Å": 2.31, "stretching_constant_eV_per_Å2": 7.7}, {"to": "3 Ge", "distance_Å": 2.32, "stretching_constant_eV_per_Å2": 6.5}], "Si's_neighbours_in_the_pure_crystal": [{"to": "4 Ge", "distance_Å": 2.4, "stretching_constant_eV_per_Å2": 7.3}], "principal_stiffnesses_against_moving_that_atom_alone_eV_per_Å2": {"Co": [10.9, 10.9, 13.1], "Si in the pure crystal": [13.1, 13.1, 13.1]}}, "HSE06": {"mean_conductivity_at_300_K_W_per_m_K": {"pure": 133, "1e17 per cm³": 131, "1e18 per cm³": 118, "1e19 per cm³": 80.3, "1e20 per cm³": 34.2, "1e21 per cm³": 11.9}, "defects_per_cm3_that_lower_it_by": {"a tenth": 8e+17, "half": 1.9e+19}, "with_1e20_defects_per_cm3": {"fall_at_300_K_percent": 74, "added_thermal_resistivity_at_300_K_m_K_per_kW": 22, "conductivity_at_300_K_with_part_of_the_scattering_W_per_m_K": {"the change of mass alone": 109, "the change of the bonds alone": 36.2}, "other_conductivities_W_per_m_K": {"at 200 K": {"pure": 203, "with_defects": 46.6}, "at 400 K": {"pure": 99.5, "with_defects": 28.5}, "at 600 K": {"pure": 64.4, "with_defects": 22.3}, "with boundaries that limit free paths to 20 nm, at 300 K": {"pure": 10.7, "with_defects": 7.06}, "with boundaries that limit free paths to 100 nm, at 300 K": {"pure": 30.5, "with_defects": 12.7}, "with boundaries that limit free paths to 1000 nm, at 300 K": {"pure": 75.5, "with_defects": 18.9}}, "below_which_half_of_the_heat_is_carried_by_relaxation_times_at_300_K": {"frequency_THz": {"pure": 2.2}, "free_path_nm": {"pure": 810}}, "mean_scattering_rates_of_phonons_at_300_K_per_ns": {"0.5 THz": {"by_the_defects": 0.18, "by_their_mass_alone": 0.0017, "by_their_bonds_alone": 0.18, "in_the_pure_crystal": 0.68}, "1 THz": {"by_the_defects": 4.4, "by_their_mass_alone": 0.03, "by_their_bonds_alone": 4.4, "in_the_pure_crystal": 1.9}, "1.5 THz": {"by_the_defects": 70, "by_their_mass_alone": 0.19, "by_their_bonds_alone": 69, "in_the_pure_crystal": 2.6}, "2 THz": {"by_the_defects": 230, "by_their_mass_alone": 0.92, "by_their_bonds_alone": 220, "in_the_pure_crystal": 3.8}, "3 THz": {"by_the_defects": 110, "by_their_mass_alone": 11, "by_their_bonds_alone": 93, "in_the_pure_crystal": 22}, "4 THz": {"by_the_defects": 86, "by_their_mass_alone": 6.5, "by_their_bonds_alone": 79, "in_the_pure_crystal": 30}}}, "lowest_resonance": {"frequency_THz": 1.9}, "the_guest's_neighbours": [{"to": "1 Ge", "distance_Å": 2.38, "stretching_constant_eV_per_Å2": 6.9}, {"to": "3 Ge", "distance_Å": 2.4, "stretching_constant_eV_per_Å2": 5.1}], "Si's_neighbours_in_the_pure_crystal": [{"to": "4 Ge", "distance_Å": 2.4, "stretching_constant_eV_per_Å2": 7.7}], "principal_stiffnesses_against_moving_that_atom_alone_eV_per_Å2": {"Co": [8.8, 8.8, 11.6], "Si in the pure crystal": [13.5, 13.5, 13.5]}}, "PBEsol": {"mean_conductivity_at_300_K_W_per_m_K": {"pure": 107, "1e17 per cm³": 106, "1e18 per cm³": 96.1, "1e19 per cm³": 68.1, "1e20 per cm³": 32.2, "1e21 per cm³": 11.8}, "defects_per_cm3_that_lower_it_by": {"a tenth": 9.4e+17, "half": 2.4e+19}, "with_1e20_defects_per_cm3": {"fall_at_300_K_percent": 70, "added_thermal_resistivity_at_300_K_m_K_per_kW": 22, "conductivity_at_300_K_with_part_of_the_scattering_W_per_m_K": {"the change of mass alone": 90.1, "the change of the bonds alone": 33.7}, "other_conductivities_W_per_m_K": {"at 200 K": {"pure": 168, "with_defects": 44.1}, "at 400 K": {"pure": 77.5, "with_defects": 26.3}, "at 600 K": {"pure": 48.1, "with_defects": 19.8}, "with boundaries that limit free paths to 20 nm, at 300 K": {"pure": 9.7, "with_defects": 6.58}, "with boundaries that limit free paths to 100 nm, at 300 K": {"pure": 26.1, "with_defects": 12.1}, "with boundaries that limit free paths to 1000 nm, at 300 K": {"pure": 61.0, "with_defects": 18.4}}, "below_which_half_of_the_heat_is_carried_by_relaxation_times_at_300_K": {"frequency_THz": {"pure": 1.9}, "free_path_nm": {"pure": 840}}, "mean_scattering_rates_of_phonons_at_300_K_per_ns": {"0.5 THz": {"by_the_defects": 0.22, "by_their_mass_alone": 0.0022, "by_their_bonds_alone": 0.22, "in_the_pure_crystal": 0.9}, "1 THz": {"by_the_defects": 6.1, "by_their_mass_alone": 0.04, "by_their_bonds_alone": 6.0, "in_the_pure_crystal": 2.1}, "1.5 THz": {"by_the_defects": 150, "by_their_mass_alone": 0.27, "by_their_bonds_alone": 140, "in_the_pure_crystal": 2.7}, "2 THz": {"by_the_defects": 120, "by_their_mass_alone": 1.9, "by_their_bonds_alone": 110, "in_the_pure_crystal": 7.5}, "3 THz": {"by_the_defects": 87, "by_their_mass_alone": 10, "by_their_bonds_alone": 84, "in_the_pure_crystal": 34}, "4 THz": {"by_the_defects": 87, "by_their_mass_alone": 6.1, "by_their_bonds_alone": 85, "in_the_pure_crystal": 35}}}, "lowest_resonance": {"frequency_THz": 1.7}, "the_guest's_neighbours": [{"to": "3 Ge", "distance_Å": 2.28, "stretching_constant_eV_per_Å2": 7.3}, {"to": "1 Ge", "distance_Å": 2.29, "stretching_constant_eV_per_Å2": 7.9}], "Si's_neighbours_in_the_pure_crystal": [{"to": "4 Ge", "distance_Å": 2.41, "stretching_constant_eV_per_Å2": 7.2}], "principal_stiffnesses_against_moving_that_atom_alone_eV_per_Å2": {"Co": [12.1, 12.1, 14.1], "Si in the pure crystal": [12.3, 12.3, 12.3]}}}, "agreement": "At 300 K, 1e20 of these defects per cm³ lower the mean conductivity by 74% in r²SCAN, 74% in HSE06 and 70% in PBEsol. So the methods agree closely on the added resistivity, whose largest value is 1.04 times the smallest. Beside that of the Si that it replaces, the guest's mean stiffness is 11% lower in r²SCAN, 28% lower in HSE06 and 4% higher in PBEsol, so they disagree on that change's sign. In every method the change of the bonds alone scatters more than that of mass. The lowest resonance is at 1.9 THz in r²SCAN, 1.9 THz in HSE06 and 1.7 THz in PBEsol.", "structure": {"host": {"cell_in_Å": {"r²SCAN": {"a": 5.553}, "HSE06": {"a": 5.546}, "PBEsol": {"a": 5.56}}, "sites_in_r²SCAN": [["Ge", "4a", 0.0, 0.0, 0.0], ["Si", "4c", 0.25, 0.25, 0.25]], "starting_structure": "a calculated one from the Materials Project"}, "the_guest's_place_in_r²SCAN_as_fractions_of_the_cell": [0.252, 0.252, 0.248], "nearby_atoms_in_r²SCAN_in_Å_from_the_guest_with_x_along_a_and_y_in_the_plane_of_a_and_b": [["Co", 0.0, 0.0, 0.0], ["Ge", 1.33, 1.33, -1.33], ["Ge", -1.37, -1.37, -1.28], ["Ge", 1.28, -1.37, 1.37], ["Ge", -1.37, 1.28, 1.37], ["Si", -2.76, -0.01, -2.73], ["Si", 2.73, -0.01, 2.76], ["Si", 2.73, -2.76, 0.01], ["Si", -0.01, -2.76, -2.73], ["Si", -2.76, 2.73, 0.01], ["Si", -0.01, 2.73, 2.76], ["Si", 2.76, 2.76, -0.02], ["Si", 0.02, 2.76, -2.76], ["Si", 2.76, 0.02, -2.76], ["Si", -2.79, -2.79, 0.02], ["Si", -0.02, -2.79, 2.79], ["Si", -2.79, -0.02, 2.79]]}, "notes": {"on all the methods": ["These values are for this defect alone, spread at random, with no clusters or precipitates. The higher concentrations may be far more than the crystal can dissolve.", "Scattering by the defect's spin, or by its hopping between equivalent distortions, is left out.", "Spin–orbit coupling is left out.", "In r²SCAN, the added resistivity at 1e20 per cm³ changes by 1.6% without the finest mesh of wavevectors, by relaxation times, and by 7.6% if the second neighbours' own force constants come from the strain alone.", "The real material's atoms are disordered, which scatters phonons strongly. This ordered model conducts much better, so a defect lowers its conductivity by a larger share.", "The pure crystal's own force constants and scattering rates were calculated once beforehand, in 105 core-hours, which the runs below leave out."]}, "run_times": ["r²SCAN relaxation in VASP, 2 runs (64 to 216 atoms): 813 to 2,512 s each on 32 vCPUs (AMD EPYC).", "r²SCAN relaxation in VASP (64 atoms): 131 s on 16 vCPUs (Intel Xeon).", "r²SCAN force constants in VASP, 2 runs (64 atoms): 535 to 1,970 s each on 16 vCPUs (AMD EPYC, Intel Xeon).", "the change in the force constants, and the supercell's stability, 4 runs: 1 to 2 s each on 4 vCPUs (AMD EPYC, Intel Xeon).", "r²SCAN force constants in VASP, 3 runs (216 atoms): 4,565 to 7,918 s each on 32 vCPUs (AMD EPYC).", "the T-matrix, and the Boltzmann equation in phono3py, 3 runs: 302 to 459 s each on 16 vCPUs (AMD EPYC).", "the scattering's phase shifts, for any resonances, 3 runs: 65 to 117 s each on 16 vCPUs (AMD EPYC).", "HSE06 relaxation in VASP, 2 runs (64 atoms): 600 to 2,501 s each on 16 vCPUs (AMD EPYC, Intel Xeon).", "HSE06 single point, with the orbitals' phases, in VASP (64 atoms): 440 s on 16 vCPUs (Intel Xeon).", "HSE06 force constants in VASP, 3 runs (64 atoms): 2,358 to 3,409 s each on 16 vCPUs (AMD EPYC).", "PBEsol relaxation in VASP (64 atoms): 196 s on 16 vCPUs (AMD EPYC).", "PBEsol force constants in VASP (64 atoms): 579 s on 16 vCPUs (AMD EPYC)."]}